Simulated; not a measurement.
{"formula": "HoRhGe", "space_group": "Pnma", "property": "relaxed structure and formation energy", "method": {"name": "r²SCAN", "program": "our DFT code", "known_error": "On compounds of trivalent lanthanides with 4f in the core in our tests, it missed measured volumes by 1.5% and five formation enthalpies by 0.1 eV per atom on average. Its competing phases and elements may have used one too. Put on one zero, their energies agreed within 0.13 meV per atom in nine of ten, but about one magnetic run in fifty ended in another state."}, "notes": ["A learned potential took the relaxation's first steps, and DFT finished it. No distortion of lower symmetry was looked for, except any that an order of spins or orbitals brings, so the crystal may be unstable against one.", "The hull is built from a list of measured and predicted phases of these elements, in the same method. Most of those were relaxed by a learned potential and then loosely by DFT, which in a few left the potential's cell as it was.", "The states at the Fermi level are averaged over about 0.1 eV.", "The formation energy is relative to hcp Ho (taken without spin, though weak 5d moments would lower it by about 20 meV per atom), fcc Rh and diamond Ge.", "Ho is calculated as trivalent, with its 4f electrons held in the core, so their moment and levels are left out. Its PAW file is pslibrary's, regenerated with an added f projector that was set by agreement with VASP.", "Holding 4f in the core leaves false steps in formation energy from one lanthanide to the next. The energy above the hull mostly cancels these steps. A frozen 4f shell overstates the lanthanides' contraction. In our r²SCAN tests against measured cells, insulators' volumes were typically 2% too large with Pr or Nd and 1 to 2% too small with Dy to Tm, against 0.5% too large with Y, La or Lu."], "structure": {"cell": {"a": 6.877, "b": 4.278, "c": 7.493}, "sites": [["Ho", "4c", 0.0021, 0.25, 0.1964], ["Rh", "4c", 0.1549, 0.25, 0.5679], ["Ge", "4c", 0.2883, 0.25, 0.8953]], "relaxed_in": "r²SCAN", "before_relaxation": {"source": "a calculated one from the Materials Project", "space_group": "Pnma", "cell": {"a": 6.878, "b": 4.283, "c": 7.498}, "sites": [["Ho", "4c", 0.0017, 0.25, 0.1959], ["Rh", "4c", 0.155, 0.25, 0.567], ["Ge", "4c", 0.2889, 0.25, 0.8942]]}}, "values": {"formation_energy_eV_per_atom": -1.076, "energy_above_hull_meV_per_atom": 0, "band_gap_eV": 0.0, "states_at_fermi_level_per_eV_per_atom": 0.39, "unenhanced_sommerfeld_coefficient_mJ_per_K2_per_mol_of_atoms": 0.91, "density_g_per_cm3": 10.26, "volume_Å3_per_atom": 18.37, "magnetic_order_without_4f_moments": "none", "dimensions_of_bonding": 3, "is_polar": false, "nearest_neighbours_Å": {"Rh–Ge": 2.53, "Ho–Rh": 2.98}, "neighbours": {"Ho": "6 Rh (3 at 2.98, 1 at 3.10 and 2 at 3.33 Å), 5 Ge (2 at 2.98, 1 at 2.99 and 2 at 3.01 Å) and 4 Ho (2 at 3.53 and 2 at 3.64 Å) [1 more Ge at 3.39 Å]", "Rh": "4 Ge (2 at 2.53, 1 at 2.54 and 1 at 2.62 Å), 6 Ho (3 at 2.98, 1 at 3.10 and 2 at 3.33 Å) and 2 Rh at 3.19 Å", "Ge": "4 Rh (2 at 2.53, 1 at 2.54 and 1 at 2.62 Å) and 5 Ho (2 at 2.98, 1 at 2.99 and 2 at 3.01 Å) [1 more Ho at 3.39 Å]"}, "shortest_distances_of_other_pairs_Å": {"Ge–Ge": 3.94}, "lowest_mixture_of_other_formulas": [{"formula": "Ho3Rh2Ge3", "space_group": "Cmcm", "share_of_atoms": 0.381, "formation_energy_eV_per_atom": -1.048, "structure_is_by_analogy": true}, {"formula": "Ho4Rh4Ge3", "space_group": "C2/c", "share_of_atoms": 0.349, "formation_energy_eV_per_atom": -1.053, "structure_is_by_analogy": true}, {"formula": "Ho4Rh7Ge6", "space_group": "Im-3m", "share_of_atoms": 0.27, "formation_energy_eV_per_atom": -1.029, "structure_is_by_analogy": true}], "energy_above_that_mixture_meV_per_atom": -31}, "measured": ["The measured magnetic order is antiferromagnetic, at 2 K, by magnetisation measurements, on a polycrystal (Gupta et al., arXiv:1301.6034, 2013). The calculation holds the 4f electrons of Ho in the core, and so leaves out their moments.", "The measured Néel temperature is 5.5 K, from the magnetic susceptibility, on a polycrystal (Gupta et al., arXiv:1301.6034, 2013). The calculation holds the 4f electrons of Ho in the core, and so leaves out their moments.", "A real order can be non-collinear, or repeat over a longer distance than any of the few arrangements that are calculated."], "notes_on_the_results": {"notes": ["Learned potentials relaxed some other structures of this formula and put them higher, and DFT didn't calculate them. The nearest is in space group P-62m, and is estimated to lie about 80 meV per atom higher.", "The relaxed crystal is itself among the listed phases, one from the Materials Project, and the Materials Project or the COD lists a sample in its space group.", "No lower state came from starting with parallel or opposed spins."]}, "run_times": {"relaxation_and_ground_state": ["The learned potential PET-OMat, first guess at the structure, which DFT may not use (12 atoms): 12 s on 4 vCPUs (AMD EPYC).", "Our DFT code, r²SCAN single point, 8 runs (12 atoms): from 14 s (144 k-points, light settings) to 41 s (144 k-points, spin-polarised, light settings) on 4 vCPUs (AMD EPYC), summing to 3.6 min.", "Our DFT code, r²SCAN single point, 3 runs (spin-polarised, light settings): from 11 s (12 atoms, 144 k-points) to 20 s (24 atoms, 72 k-points) on 16 vCPUs (AMD EPYC), summing to 49 s.", "Our DFT code, r²SCAN relaxation (12 atoms, 168 k-points, 5 steps): 15 s on 16 vCPUs (AMD EPYC).", "Our DFT code, r²SCAN single point with band energies (12 atoms, 224 k-points, bands at 198 k-points): 21 s on 16 vCPUs (AMD EPYC).", "Together these used 38 vCPU-minutes."]}}